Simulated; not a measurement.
{"step": "Pt(CH3)* → Pt(CH2)* + H*", "face": "Pt(111)", "about": "Part of a network of reactions for the thermal atomic layer deposition of Pt on itself. The slab was cut from the crystal at rev-vdW-DF2's lattice (a = 3.954 Å), and is 6.8 Å thick, with its lowest 50% of atoms held. In rev-vdW-DF2's tests of this slab with Cl, CO and an adatom, a finer k-mesh than the energies' moved an energy of adsorption by up to 0.02 eV (1.5%), a wider cell (where the site was the same) by 0.03 eV (1.7%), and more held layers by 0.04 eV (2.7%), where the percentages are of those energies' mean size.", "method": "Plane-wave PAW DFT in our DFT code. rev-vdW-DF2 made the structures and vibrations, from starts that learned potentials proposed, and r²SCAN+rVV10, optB88-vdW and RPBE are single points on those structures. optB88-vdW is close kin to rev-vdW-DF2, so their agreement shows little, and RPBE has no dispersion, so it binds large fragments too weakly. A star marks what is adsorbed. Each fragment is alone in its cell on a clean face, where a film that grows is crowded and rough. Energies are electronic, with no zero-point energy unless they say so. The slab is Pt76, with its lowest 38 atoms held, in a cell of 1.29 nm² by 25 Å, with a dipole correction. Its k-mesh is 2×2 shifted for structures and 3×3 shifted for energies, which are extrapolated from a Gaussian smearing of 0.2 eV. Each energy had a search for lower electronic states. rev-vdW-DF2's also tested for a magnet, and the other methods have spin only where it found one. Wavenumbers are with the slab held still, so by the reduced mass the stretch of a bond to one of its atoms is too low, by up to about half where that atom is much the lighter. Reactants and products are each at their lowest found, and apart, from runs that aren't among those timed here. Atoms count as bonded within 1.22 times the sum of their covalent radii plus 0.1 Å, and hollows of different stacking aren't told apart.", "search": "The learned potential PET-MAD began 18 scans and 40 guesses with the bonds half made, and refined the lowest, which it also tried at 24 other places. Another learned potential climbed from 32 copies of the lowest tops. DFT tried 3 of the lowest paths, and a lower one may exist. Moves between sites and conformers are taken to be faster than the step. One calculator jumped between all these structures, which is the likely cause of any warning on its trajectory's energy.", "known_errors": ["Against 15 barriers of small molecules on Ru, Rh, Ir and NiAl, derived from measurements (three are those of functionals that match molecular beams, one of them RPBE), the mean absolute error was 0.41 eV (46% of the mean size) in rev-vdW-DF2, 0.50 (55%) in r²SCAN+rVV10, 0.35 (39%) in optB88-vdW and 0.16 (18%) in RPBE. On average rev-vdW-DF2 put the 7 from the gas 0.56 eV (77%) too low, the 5 splittings on the surface 0.29 eV (31%) too low and the 3 recombinations 0.28 eV (22%) too high. In rev-vdW-DF2, 29 differences between them of over 0.2 eV (0.87 on average) were 58% off, and 86% had the right sign. So rev-vdW-DF2 missed our pass mark (0.2 eV and 25%, with differences under 50% off and 85% right in sign). RPBE met it. Trends between faces are barely tested. No measured case had a halogen, a precursor or a large ligand, or was on Mo or a silicide.", "In all 26 whole reactions that were checked against tabulated enthalpies (of metal halides, carbonyls and RuO₄), all four methods put the way from the gaseous precursor to the film too far uphill, by a mean 1.6 to 1.9 eV a molecule (47% to 57% of the mean size). Their spread doesn't show this error, and how it's shared among the steps is unknown.", "A random 162 steps were searched again on PET-MAD alone, about three times as hard and from another seed. In rev-vdW-DF2 its top was over 0.1 eV lower (about 14% of a typical barrier) in 24, and that much higher in 11. Only 10 of the lower ones were converged saddles that lead to the products, and those were at most 0.5 eV lower.", "As a test of the program alone, VASP made r²SCAN+rVV10 single points on the same structures for 1099 steps of smaller fragments without spin. Its barriers differed from our DFT code's by a mean 0.004 eV (0.6% of their mean size), and by at most 0.03."], "outcome": "The top is a saddle that was converged on DFT's forces, with a negative curvature along its mode. DFT relaxations from its two sides gave the structures before and after it. Those could stop at 0.05 eV/Å, so either may be a shelf and no true minimum.", "top_above_the_reactants_eV": {"rev-vdW-DF2": 0.79, "r²SCAN+rVV10": 0.79, "optB88-vdW": 0.85, "RPBE": 1.02, "range": "0.23 eV, 27% of their mean size (0.06 eV without RPBE)"}, "reaction_energy_eV": {"rev-vdW-DF2": 0.04, "r²SCAN+rVV10": -0.08, "optB88-vdW": 0.11, "RPBE": 0.33, "range": "0.41 eV, 293% of their mean size (0.19 eV without RPBE)", "signs": "differ"}, "rates": {"about": "By transition-state theory, at kT/h over the highest in free energy of the top and the two sides, with no tunnelling, diffusion or count of equivalent paths. Where two fragments meet, a constant is per site, and is to be multiplied by both coverages. The adsorbate's atoms vibrate harmonically on a rigid slab, with imaginary modes and those under 50 cm⁻¹ raised to that, which understates the entropy of what is loosely bound.", "°C": [200, 300, 400], "forward": {"rev-vdW-DF2_zero_point_change_to_the_top_eV": -0.1, "rev-vdW-DF2_prefactor_over_the_top_at_300_°C_per_s": "1.2e+12", "log10_rate_constant_per_s": {"rev-vdW-DF2": [4.7, 6.0, 6.9], "r²SCAN+rVV10": [4.8, 6.0, 7.0], "optB88-vdW": [4.1, 5.5, 6.5], "RPBE": [2.3, 4.0, 5.3], "range": [2.5, 2.0, 1.7], "range_without_RPBE": [0.7, 0.5, 0.5]}}, "backward": {"rev-vdW-DF2_zero_point_change_to_the_top_eV": 0.02, "rev-vdW-DF2_prefactor_over_the_top_at_300_°C_per_s": "1.6e+13", "log10_rate_constant_per_s": {"rev-vdW-DF2": [4.9, 6.4, 7.5], "r²SCAN+rVV10": [3.7, 5.4, 6.6], "optB88-vdW": [5.1, 6.6, 7.6], "RPBE": [5.6, 7.0, 7.9], "range": [1.9, 1.6, 1.3], "range_without_RPBE": [1.4, 1.2, 1.0]}}}, "in_rev-vdW-DF2": {"apart": {"Pt(CH3)*": "Pt to 3 Pt", "Pt(CH2)*": "Pt to 3 Pt; C to 1 Pt", "H*": "H to 3 Pt"}, "along_the_path": {"before": {"eV_against_the_top_on_the_structures_mesh": -0.8, "parting_C2–H4_Å": 1.1, "bonded": "Pt to 3 Pt"}, "top": {"eV_against_the_top_on_the_structures_mesh": 0.0, "parting_C2–H4_Å": 1.44, "bonded": "Pt to 3 Pt; C to 1 Pt"}, "after": {"eV_against_the_top_on_the_structures_mesh": -0.76, "parting_C2–H4_Å": 2.91, "bonded": "Pt to 3 Pt; C to 1 Pt"}}, "at_the_top": {"bonds_to_the_slab_Å": {"Pt1–Pt(s)": [2.56, 2.6, 2.69], "C2–Pt(s)": [2.16]}, "own_bonds_Å": {"Pt1–C2": 2.01, "C2–H3": 1.1, "Pt1–H4": 1.7, "C2–H5": 1.1}, "bader_charge_e": 0.09, "bader_charges_e": {"Pt1": 0.08, "C2": -0.15, "H3": 0.08, "H4": 0.01, "H5": 0.08}, "work_function_eV": {"clean": 5.95, "with_it": 5.5}, "d_band_centre_of_the_bonded_atoms_when_clean_eV": -2.18, "largest_move_of_a_slab_atom_Å": 0.27, "wavenumbers_cm-1": "757i 62 81 91 125 300 324 627 716 1029 1058 1338 1750 2964 3051", "structure_Å": "Pt1 0.00 0.00 1.97; C2 1.98 -0.11 2.35; H3 2.51 -1.06 2.52; H4 0.95 -0.35 3.34; H5 2.47 0.75 2.80; Pt(s) -0.42 -1.63 -0.01; Pt(s) -0.82 1.37 -0.03; Pt(s) 2.02 0.16 0.20"}}, "run_times": ["a search for a fragment's poses with the learned potential PET-MAD (81 atoms): 172 s on 16 vCPUs (Intel Xeon).", "a search for a step's saddles with the learned potential PET-MAD (81 atoms): 1,261 s on 16 vCPUs (AMD EPYC).", "rev-vdW-DF2 search for a saddle and its ends in our DFT code, with the learned potential PET-MAD choosing the steps, 2 runs (81 atoms): 1,148 to 4,807 s each on 16 vCPUs (AMD EPYC, Intel Xeon).", "rev-vdW-DF2 relaxation of a slab in our DFT code (76 atoms): 85 s on 16 vCPUs (Intel Xeon).", "rev-vdW-DF2 single point on a slab in our DFT code, with a search for lower electronic states, 3 runs (76 to 81 atoms): 26 to 482 s each on 16 vCPUs (AMD EPYC).", "r²SCAN+rVV10 single point on a slab in our DFT code, with a search for lower electronic states, 2 runs (76 to 81 atoms): 201 to 504 s each on 16 vCPUs (AMD EPYC, Intel Xeon).", "optB88-vdW single point on a slab in our DFT code, with a search for lower electronic states, 2 runs (76 to 81 atoms): 106 to 166 s each on 16 vCPUs (AMD EPYC, Intel Xeon).", "RPBE single point on a slab in our DFT code, with a search for lower electronic states, 2 runs (76 to 81 atoms): 88 to 90 s each on 16 vCPUs (Intel Xeon).", "searches for saddles and their ends with a learned potential, and not DFT (81 atoms): 20 s on one shared H100.", "rev-vdW-DF2 force constants of an adsorbate by finite differences in our DFT code (81 atoms): 1,615 s on 16 vCPUs (Intel Xeon)."]}